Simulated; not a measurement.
{"material": "amorphous SiO₂/largely crystalline HfO₂ with an oxide layer of 75% Ti and 25% In", "family": "dipole layers between amorphous silica and largely crystalline hafnia", "design": {"dopant": "In", "codopant": "Ti", "share": 75}, "added_cations_1e14_per_cm2": {"In": 1.81, "Ti": 5.44}, "method": "Learned potentials made this structure. NEP89 quenched the two films, and PET-MAD relaxed them, and then, with every mass set to 25 u, melted the middle of the stack at 5000 K, held it at 3200 K for 4.5 ps, cooled it to 1400 K in 9 ps and then to 100 K, and relaxed it. r²SCAN at 500 eV (PAW, Γ point, dipole correction) then relaxed it for up to 12 steps, towards 0.12 eV/Å. Atoms tagged 0 stayed where the potentials put them, and those tagged 2 moved as one body. The undoped stacks' and crystalline oxides' values were calculated beforehand in the DFT code, with the same PAW files. A threshold shift is the vacuum step of a blank, which is the same stack with a layer of HfO₂, less this stack's.", "check_against_measurements": "This method missed its check: for six elements, differences between mean shifts were 0.32 V off, where 0.25 was allowed and predicting no change gives 0.44. That supports a large change's direction, and not its size. The other quantities are unchecked. No measured shift was compared for In. Measured with Ti alone, in other stacks: about +0.25 V for 1 nm of its oxide (Maeng et al., Applied Physics Letters 96, 082905, 2010).", "limits": "There is no silicon channel, gate metal or fixed charge, and the layer was put at the interface by hand. The potentials have no explicit long-range electrostatics. PET-MAD's energies favour large dipoles more than r²SCAN's do, so it probably exaggerates differences between layers. The slab's free faces can set its gap. The melt's height is fixed by an assumed volume for each oxide, which the added thickness mostly repeats.", "note": "This is one small glass. Its step scatters from glass to glass by 0.6 to 1.2 V, depending on the layer, so only the mean of many is a prediction. A state's shares are as the DFT code divides it among the atoms, and another division would give other shares.", "zero_of_the_shifts": "The blank only adds HfO₂ to HfO₂, which should shift nothing, yet its vacuum step lies 0.26 ± 0.05 V from that of the stack with no layer, for an unknown cause. So the zero of these shifts is unsure by about that much, and those from the blank were mostly more negative than the measured ones. This layer's mean shift is negative from the blank and positive from the stack with no layer, so the calculation doesn't show which way it moves a threshold.", "threshold_shift_of_all_cells_V": {"mean": -0.133, "standard_error": 0.06, "cells": 127, "mean_from_the_stack_with_no_layer": 0.128}, "r2SCAN": {"vacuum_step_hafnia_less_silica_eV": 0.765, "slab_gap_eV": 3.232, "highest_filled_state_shares": {"O": 0.95, "Si": 0.0, "Hf": 0.05, "Ti": 0.0, "In": 0.0}, "lowest_empty_state_shares": {"O": 0.62, "Si": 0.37, "Hf": 0.0, "Ti": 0.01, "In": 0.0}, "threshold_shift_V": -2.285, "largest_force_left_eV_per_angstrom": 0.05, "dopants": {"In": {"effective_coordination_number": 4.39, "oxygen_bond_angstrom": 2.077, "share_of_its_oxygens_on_Si": 0.6, "share_of_its_oxygens_on_Hf": 0.3}, "Ti": {"effective_coordination_number": 4.74, "oxygen_bond_angstrom": 1.885, "share_of_its_oxygens_on_Si": 0.22, "share_of_its_oxygens_on_Hf": 0.7}}, "Si_O_Si_bridges": 42, "oxygens_on_one_Si": 11, "O_O_bonds": 0}, "structure_from_the_learned_potentials": {"cell_angstrom": [10.5, 10.5, 29.0], "elements": "O Si O Si O O O Si O O Si Si O O Si Si O Si O Si O O O O O O Si O O Si Si O Si O O O O O O O O O Si O Si Si Si Si O O O O O O O O Si Si O O O O Si Si O O Si O O O O Si O O Hf O Hf O O O O O O O Hf Hf O Hf O O O O O O O O O O O Hf O Hf O O O Hf Hf O Hf O Hf O O O O Hf O O O O O Hf Hf Hf O Hf O Hf O O O O O Hf Hf O Hf Hf Hf O Hf O Hf O Ti O O O O O Ti O O O Ti O O In O O Ti O In Ti Ti O O", "tags": "10011010111001110001011000111001110010000001100101111000100010110011111012112111111111122212211122222221211122212221212122211111222121122221112211111111111111111111111", "positions_angstrom": [[4.851, 0.794, 11.966], [8.084, 5.656, 6.611], [2.458, 1.23, 7.808], [0.984, 1.451, 12.028], [4.206, 6.381, 9.967], [4.621, 7.228, 5.516], [2.656, 2.829, 9.801], [8.967, 0.831, 7.196], [1.829, 7.188, 10.703], [3.083, 9.587, 12.67], [3.135, 3.299, 11.274], [7.81, 8.662, 6.813], [7.625, 8.585, 8.446], [8.04, 6.602, 10.503], [9.904, 4.051, 12.062], [6.219, 8.836, 9.192], [8.011, 5.58, 8.24], [2.859, 3.557, 5.778], [8.404, 7.239, 6.284], [7.02, 7.2, 11.591], [5.014, 1.647, 7.254], [8.47, 4.146, 12.842], [3.911, 0.638, 14.643], [6.356, 9.006, 6.181], [0.539, 3.223, 7.976], [4.599, 8.04, 7.98], [5.723, 2.016, 11.429], [6.104, 6.242, 12.449], [3.535, 6.849, 12.623], [5.016, 5.669, 5.93], [3.93, 6.607, 8.406], [6.087, 8.255, 10.635], [1.219, 7.4, 9.232], [2.612, 4.804, 11.32], [9.648, 1.973, 6.247], [4.716, 5.544, 7.508], [1.032, 0.596, 10.628], [10.43, 6.488, 8.964], [6.643, 5.344, 5.846], [5.637, 10.237, 8.769], [2.336, 6.854, 8.164], [2.965, 3.714, 7.39], [6.07, 1.26, 8.401], [7.133, 2.046, 12.211], [3.098, 6.318, 11.192], [10.417, 3.417, 6.457], [4.815, 8.59, 6.45], [9.449, 8.946, 12.329], [9.85, 0.458, 8.49], [9.496, 9.47, 10.765], [6.743, 2.863, 14.639], [2.35, 2.318, 12.277], [9.669, 4.669, 10.548], [3.967, 4.629, 5.183], [7.546, 1.38, 7.754], [0.984, 8.976, 9.055], [4.352, 10.366, 13.244], [3.644, 0.997, 6.665], [3.87, 9.921, 6.235], [9.304, 4.615, 6.226], [4.735, 3.314, 11.527], [1.226, 3.705, 5.475], [9.052, 5.794, 9.553], [7.852, 2.781, 13.487], [8.76, 9.914, 6.408], [3.258, 1.998, 5.419], [0.074, 10.157, 9.731], [5.609, 9.426, 13.585], [6.044, 1.99, 9.817], [0.537, 4.609, 13.082], [9.007, 10.112, 13.385], [2.073, 2.758, 8.342], [1.733, 6.756, 17.917], [3.187, 9.194, 21.995], [6.617, 1.382, 19.485], [9.643, 7.96, 17.955], [1.435, 8.079, 22.28], [10.336, 2.465, 18.258], [1.427, 7.642, 20.217], [4.118, 7.793, 17.754], [8.41, 7.839, 20.244], [8.336, 2.632, 20.033], [4.817, 8.034, 20.165], [1.442, 0.032, 19.547], [3.16, 6.744, 19.593], [3.11, 1.16, 19.656], [4.985, 5.532, 19.961], [10.186, 0.166, 23.383], [8.434, 4.264, 23.809], [4.933, 4.264, 23.817], [0.113, 4.941, 18.896], [8.437, 1.458, 23.758], [1.438, 9.518, 23.807], [8.377, 5.39, 19.638], [4.951, 2.663, 20.119], [6.22, 5.434, 15.207], [10.185, 9.194, 21.994], [8.434, 9.516, 23.809], [4.935, 6.707, 23.76], [3.187, 5.414, 23.385], [10.182, 1.417, 21.799], [3.187, 0.163, 23.386], [1.432, 6.708, 23.752], [8.631, 0.162, 19.128], [1.431, 1.46, 23.756], [10.13, 6.883, 19.521], [6.869, 3.851, 16.34], [8.658, 4.047, 16.99], [6.686, 0.164, 23.385], [3.188, 3.944, 21.994], [8.434, 2.828, 22.283], [6.587, 7.961, 18.323], [6.681, 3.945, 21.996], [3.187, 1.417, 21.803], [4.936, 9.515, 23.812], [10.335, 1.093, 19.734], [6.68, 6.668, 21.803], [2.759, 4.778, 19.279], [6.683, 9.196, 21.993], [3.194, 2.487, 18.05], [10.185, 6.666, 21.799], [8.434, 8.079, 22.283], [6.684, 5.413, 23.387], [1.513, 3.659, 18.084], [3.904, 5.393, 16.989], [5.731, 6.876, 16.633], [1.509, 2.531, 20.156], [4.624, 4.106, 18.616], [1.438, 4.266, 23.809], [3.186, 6.667, 21.802], [4.939, 1.458, 23.762], [6.34, 5.325, 17.85], [8.437, 6.705, 23.753], [2.734, 0.123, 16.13], [6.759, 6.535, 19.747], [10.186, 3.942, 21.994], [4.935, 8.077, 22.284], [1.437, 2.828, 22.282], [10.186, 5.414, 23.382], [8.761, 10.267, 15.949], [8.208, 9.242, 17.636], [6.396, 10.42, 18.013], [4.934, 2.827, 22.286], [6.684, 1.419, 21.802], [4.856, 5.899, 13.875], [4.967, 0.146, 20.032], [0.779, 0.597, 13.364], [8.009, 8.098, 12.524], [1.736, 6.404, 14.946], [6.186, 2.714, 17.882], [9.065, 3.902, 18.744], [3.596, 10.357, 17.945], [9.127, 2.136, 14.295], [2.342, 8.772, 15.701], [1.787, 4.652, 14.476], [7.191, 8.119, 15.999], [10.272, 2.501, 11.746], [2.055, 8.148, 13.629], [4.415, 7.188, 15.073], [3.608, 4.578, 14.052], [5.037, 9.332, 18.703], [0.183, 8.101, 12.813], [7.38, 9.369, 14.432], [2.751, 6.91, 16.525], [10.039, 0.683, 14.798], [1.444, 3.908, 16.068], [0.907, 0.841, 16.021]]}, "structure_after_r2SCAN": {"cell_angstrom": [10.5, 10.5, 29.0], "elements": "O Si O Si O O O Si O O Si Si O O Si Si O Si O Si O O O O O O Si O O Si Si O Si O O O O O O O O O Si O Si Si Si Si O O O O O O O O Si Si O O O O Si Si O O Si O O O O Si O O Hf O Hf O O O O O O O Hf Hf O Hf O O O O O O O O O O O Hf O Hf O O O Hf Hf O Hf O Hf O O O O Hf O O O O O Hf Hf Hf O Hf O Hf O O O O O Hf Hf O Hf Hf Hf O Hf O Hf O Ti O O O O O Ti O O O Ti O O In O O Ti O In Ti Ti O O", "tags": "10011010111001110001011000111001110010000001100101111000100010110011111012112111111111122212211122222221211122212221212122211111222121122221112211111111111111111111111", "positions_angstrom": [[4.694, 0.894, 11.754], [8.084, 5.656, 6.611], [2.458, 1.23, 7.808], [0.92, 1.472, 12.037], [4.181, 6.348, 9.955], [4.621, 7.228, 5.516], [2.622, 2.859, 9.803], [8.967, 0.831, 7.196], [1.785, 7.204, 10.678], [2.934, 9.735, 12.441], [3.069, 3.347, 11.281], [7.81, 8.662, 6.813], [7.625, 8.585, 8.446], [8.054, 6.607, 10.529], [9.823, 4.061, 11.968], [6.208, 8.832, 9.176], [8.011, 5.58, 8.24], [2.859, 3.557, 5.778], [8.404, 7.239, 6.284], [6.971, 7.194, 11.578], [5.014, 1.647, 7.254], [8.348, 4.243, 12.642], [3.751, 0.798, 14.431], [6.356, 9.006, 6.181], [0.539, 3.223, 7.976], [4.599, 8.04, 7.98], [5.635, 2.108, 11.355], [6.009, 6.258, 12.399], [3.468, 7.018, 12.523], [5.016, 5.669, 5.93], [3.93, 6.607, 8.406], [6.043, 8.21, 10.584], [1.206, 7.406, 9.21], [2.539, 4.851, 11.327], [9.648, 1.973, 6.247], [4.716, 5.544, 7.508], [0.981, 0.593, 10.647], [10.43, 6.488, 8.964], [6.643, 5.344, 5.846], [5.637, 10.237, 8.769], [2.336, 6.854, 8.164], [2.965, 3.714, 7.39], [6.07, 1.26, 8.401], [6.984, 2.096, 12.232], [3.053, 6.348, 11.158], [10.417, 3.417, 6.457], [4.815, 8.59, 6.45], [9.307, 9.024, 12.272], [9.85, 0.458, 8.49], [9.385, 9.518, 10.693], [6.577, 3.242, 14.529], [2.271, 2.37, 12.269], [9.642, 4.607, 10.426], [3.967, 4.629, 5.183], [7.546, 1.38, 7.754], [0.984, 8.976, 9.055], [4.193, 10.499, 13.054], [3.644, 0.997, 6.665], [3.87, 9.921, 6.235], [9.304, 4.615, 6.226], [4.672, 3.416, 11.485], [1.226, 3.705, 5.475], [9.039, 5.807, 9.543], [7.688, 2.979, 13.418], [8.76, 9.914, 6.408], [3.258, 1.998, 5.419], [0.05, 10.152, 9.732], [5.466, 9.573, 13.365], [6.033, 2.077, 9.763], [0.414, 4.697, 12.966], [8.902, 10.228, 13.296], [2.073, 2.758, 8.342], [1.419, 7.14, 17.734], [2.804, 9.726, 21.822], [6.261, 1.84, 19.339], [9.333, 8.381, 17.79], [1.051, 8.612, 22.107], [9.96, 2.948, 18.103], [1.054, 8.139, 20.031], [3.78, 8.223, 17.549], [8.033, 8.37, 20.038], [7.971, 3.124, 19.878], [4.395, 8.558, 19.991], [1.072, 0.533, 19.391], [2.796, 7.226, 19.447], [2.741, 1.63, 19.498], [4.611, 6.05, 19.81], [9.802, 0.698, 23.21], [8.051, 4.796, 23.636], [4.55, 4.796, 23.644], [-0.235, 5.419, 18.755], [8.053, 1.99, 23.585], [1.054, 10.05, 23.634], [8.053, 5.874, 19.548], [4.613, 3.157, 19.979], [6.011, 5.836, 15.143], [9.801, 9.726, 21.821], [8.05, 10.048, 23.636], [4.551, 7.239, 23.586], [2.803, 5.946, 23.212], [9.799, 1.949, 21.625], [2.804, 0.695, 23.213], [1.049, 7.24, 23.579], [8.269, 0.643, 18.989], [1.048, 1.992, 23.582], [9.769, 7.346, 19.39], [6.576, 4.24, 16.235], [8.341, 4.549, 16.845], [6.302, 0.696, 23.212], [2.804, 4.476, 21.821], [8.05, 3.36, 22.11], [6.203, 8.4, 18.197], [6.298, 4.477, 21.823], [2.803, 1.949, 21.63], [4.552, 10.047, 23.639], [9.962, 1.586, 19.583], [6.296, 7.2, 21.63], [2.423, 5.256, 19.143], [6.299, 9.728, 21.82], [2.875, 2.971, 17.942], [9.801, 7.198, 21.626], [8.05, 8.611, 22.11], [6.3, 5.945, 23.214], [1.172, 4.112, 17.999], [3.61, 5.78, 16.83], [5.416, 7.282, 16.526], [1.134, 3.036, 19.972], [4.282, 4.57, 18.495], [1.054, 4.798, 23.636], [2.803, 7.199, 21.628], [4.555, 1.99, 23.588], [6.026, 5.737, 17.762], [8.053, 7.237, 23.58], [2.462, 0.426, 15.895], [6.414, 6.98, 19.609], [9.803, 4.474, 21.821], [4.552, 8.609, 22.111], [1.053, 3.36, 22.109], [9.803, 5.946, 23.209], [8.48, 10.585, 15.858], [7.858, 9.631, 17.591], [6.047, 10.858, 17.868], [4.551, 3.359, 22.113], [6.3, 1.951, 21.628], [4.674, 6.132, 13.82], [4.584, 0.642, 19.841], [0.701, 0.659, 13.396], [7.879, 8.182, 12.492], [1.526, 6.656, 14.756], [5.856, 3.124, 17.748], [8.718, 4.387, 18.611], [3.227, 10.792, 17.734], [8.947, 2.318, 14.209], [2.018, 9.092, 15.5], [1.625, 4.891, 14.382], [6.895, 8.498, 15.916], [10.2, 2.503, 11.718], [1.917, 8.346, 13.459], [4.154, 7.515, 14.913], [3.473, 4.774, 14.021], [4.664, 9.794, 18.524], [0.047, 8.163, 12.686], [7.19, 9.645, 14.304], [2.452, 7.27, 16.364], [9.831, 0.868, 14.763], [1.184, 4.215, 15.95], [0.645, 1.181, 15.972]]}, "run_times": ["melt and quench of 2 cells with the learned potential PET-MAD, 64 runs (167 atoms): 2,274 to 6,223 s each on 4 vCPUs (AMD EPYC, Intel Xeon).", "r²SCAN relaxation, 128 runs (167 atoms): 106 to 886 s each on 16 vCPUs (AMD EPYC, Intel Xeon).", "HSE06 single point, 4 runs (167 atoms): 436 to 831 s each on 16 vCPUs (AMD EPYC, Intel Xeon)."]}